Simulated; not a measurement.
{"formula": "C15H11Br2N3Zn", "space_group": "C2/c", "property": "Bader charges", "method": {"name": "r²SCAN+rVV10, with Bader's analysis of the density", "program": "our DFT code", "known_error": "In our tests on over 100 crystals, our DFT code's and VASP's mean charges of an element differed by 0.01 e in the median, and by about 0.3 e at most, in perchlorates, where our DFT code's match a calculation with all the electrons."}, "notes": ["Sites are numbered by element in the order of the structure's list, and are given only where an element's atoms differ by 0.05 e or more.", "A Bader charge is not an oxidation state: in a salt it's usually smaller, and in an alloy it also counts how the atoms share the space.", "Our own script averages the atoms' charges, and gives any maximum of the density on a bond between two like atoms of a non-metal or metalloid to those atoms.", "The remaining notes are on the crystal's structure and ground state.", "In a crystal of molecules, the gap in r²SCAN+rVV10 was typically 35 to 45% narrower than by G₀W₀ in our tests."], "values": {"mean_charges_e": {"Zn": 1.17, "C": 0.21, "N": -1.34, "H": 0.1, "Br": -0.66}, "charges_of_unlike_sites_e": {"C1": -0.01, "C2": 0.55, "C3": -0.02, "C4": 0.53, "C5": 0.57, "C6": -0.02, "C7": -0.02, "C8": -0.03, "H1": 0.12, "H2": 0.1, "H3": 0.1, "H4": 0.11, "H5": 0.07, "H6": 0.1}, "mean_basin_volumes_Å3": {"Zn": 11.5, "C": 10.0, "N": 13.1, "H": 6.1, "Br": 41.6}}, "structure": {"cell": {"a": 16.802, "b": 9.272, "c": 11.391, "beta": 127.37}, "sites": [["Zn", "4e", 0, 0.2416, 0.25], ["C", "4e", 0, 0.7212, 0.25], ["C", "8f", 0.0495, 0.0539, 0.7101], ["C", "8f", 0.0499, 0.2041, 0.7065], ["C", "8f", 0.1017, 0.0405, 0.1721], ["C", "8f", 0.1349, 0.2763, 0.1497], ["C", "8f", 0.158, 0.0117, 0.629], ["C", "8f", 0.1934, 0.2327, 0.1077], ["C", "8f", 0.2054, 0.0863, 0.0979], ["N", "4e", 0, 0.0165, 0.25], ["N", "8f", 0.0909, 0.1826, 0.1819], ["H", "4e", 0, 0.6044, 0.25], ["H", "8f", 0.0869, 0.2619, 0.6693], ["H", "8f", 0.1218, 0.3897, 0.1561], ["H", "8f", 0.164, 0.1264, 0.6174], ["H", "8f", 0.2272, 0.3137, 0.0822], ["H", "8f", 0.2508, 0.0464, 0.0665], ["Br", "8f", 0.1234, 0.3822, 0.4665]], "relaxed_in": "r²SCAN+rVV10", "starting_structure": "a measured one from the Crystallography Open Database"}, "ground_state": {"method": "r²SCAN+rVV10", "program": "our DFT code", "energy_above_hull_meV_per_atom": 194, "magnetic_order": "none"}, "notes_on_the_results": {"notes": ["The remaining notes are on the crystal's structure and ground state.", "Its volume ends 5% smaller than in the measured structure from which it began. The calculation leaves out thermal and zero-point expansion."]}, "run_times": {"this_property": ["Our DFT code, r²SCAN+rVV10 single point with Bader charges (64 atoms, 60 k-points): 36 s on 16 vCPUs (AMD EPYC)."]}}